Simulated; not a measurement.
{"formula": "La2Cu4Al5", "space_group": "Fmmm", "property": "orbital make-up of the electronic states", "method": {"name": "r²SCAN, with Löwdin's projections of the states", "program": "our DFT code", "known_error": "In our tests on 61 crystals, our DFT code and VASP agreed within 0.05 eV on a centre and 1 point on a share nine times in ten, but another choice of orbitals often changes a share by 10 to 60% of itself, and typically moves a centre by 0.1 eV, or by 0.3 for an early metal's d and 0.7 for a metal's p."}, "notes": ["Our DFT code projects the states on free atoms' orbitals, made orthogonal by Löwdin's method, and our own script averages over energy, so counts and shares are approximate.", "A shell's centre is the mean energy of the middle 80% of its filled states, over all its element's atoms, and its marks are the means around their 10% and 90% points. Its count includes its share of the bonds, so a formally empty shell has one too.", "Energies are from the Fermi level, and states are counted down to −12 eV, or −17 for La 5d and Al 3p. A shell may have gaps between its marks, so its centre is a mean and needn't be a level. Weight in a distant band can pull a mark far out, and the centre too.", "Densities of states are of both spins, and are converged to about 5%, except beside narrow peaks and in dips. Those at the Fermi level are averaged over about 0.1 eV, so beside a steep edge they take in its tail.", "The rest of the states lies in shells that aren't named, such as most elements' outer s, or in no orbital, as between the atoms. Most metals' empty p shells aren't projected on, so their neighbours' counts and shares take in part of that weight.", "The d shell of La is wide enough to take in part of the neighbours' states, so its weight in the filled states and at the Fermi level can be too high.", "The f shell of La is empty in the free atom, so its count is mixed in from other states, and its weight in the filled states and at the Fermi level depends much on the projection."], "structure": {"cell": {"a": 5.362, "b": 9.707, "c": 15.712}, "sites": [["La", "8i", 0, 0, 0.368], ["Cu", "16m", 0, 0.1644, 0.129], ["Al", "4a", 0, 0, 0], ["Al", "8e", 0.25, 0.25, 0], ["Al", "8f", 0.25, 0.25, 0.25]], "relaxed_in": "r²SCAN", "starting_structure": "a calculated one from the Alexandria database"}, "values": {"filled_shells": {"La 5d": {"electrons_per_atom": 2.3, "centre_eV": -2.38, "lower_mark_eV": -6.0, "upper_mark_eV": -0.4}, "La 4f": {"electrons_per_atom": 0.2, "centre_eV": -1.82, "lower_mark_eV": -4.6, "upper_mark_eV": -0.3}, "Cu 3d": {"electrons_per_atom": 9.7, "centre_eV": -3.69, "lower_mark_eV": -4.4, "upper_mark_eV": -2.9}, "Al 3p": {"electrons_per_atom": 2.4, "centre_eV": -3.1, "lower_mark_eV": -6.9, "upper_mark_eV": -0.7}}, "states_at_the_fermi_level_per_eV_per_atom": 0.34, "mean_states_per_eV_per_atom_in_ranges_from_the_fermi_level": {"−1.5 to 0 eV": 0.44, "−0.3 to 0 eV": 0.32, "0 to 0.3 eV": 0.37, "0 to 1.5 eV": 0.45}, "shares_at_the_fermi_level_percent": {"Al 3p": 39, "La 5d": 34, "Cu 3d": 9, "La 4f": 3, "the rest": 15}, "states_at_the_fermi_level_per_eV_per_atom_of_its_element": {"La 5d": 0.63, "La 4f": 0.065, "Cu 3d": 0.081, "Al 3p": 0.3}}, "ground_state": {"method": "r²SCAN", "program": "our DFT code", "energy_above_hull_meV_per_atom": 79, "magnetic_order": "none"}, "notes_on_the_results": {"notes": ["Within 1.5 eV of the Fermi level the density of states, per eV and atom and averaged over about 0.1 eV, is highest (0.71) at the upper end of that range. Within 1.5 eV of the Fermi level it is lowest (0.30) at −0.30 eV."]}, "run_times": {"this_property": ["Our DFT code, r²SCAN single point with density of states (11 atoms, 8×8×8 k-mesh, 15×15×15 k-mesh for the density of states): 40 s on 16 vCPUs (AMD EPYC)."]}}